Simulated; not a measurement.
{"formula": "Cu6NbVSe8", "space_group": "P-42m", "property": "quasiparticle band gap", "method": {"name": "G₀W₀ from r²SCAN with the DFT code's correction for the incomplete basis, without phonons or spin–orbit coupling, but for the values that name the coupling", "program": "The DFT code, with the basis correction from", "known_error": "In our tests on 40 compounds of Cu, G₀W₀ from r²SCAN with the basis correction and the self-energy's diagonal alone missed 26 measured band gaps by 0.3 eV on average (by 14% in the median) and by 0.8 at worst, and was too wide in 6 and too narrow in 20. It lay from 0.19 eV below to 0.78 eV above the 14 measured optical gaps, which excitons can lower, and differed from them by 7% in the median. Spin–orbit coupling was included in those tests."}, "notes": ["Whether the gap is direct is left open, since the calculated cell is nearly 8 copies of a smaller one, whose bands it folds together.", "For the gap with spin–orbit coupling, each band edge is moved as the coupling moves it in r²SCAN."], "structure": {"cell": {"a": 5.624, "c": 11.238}, "sites": [["Cu", "2e", 0.5, 0, 0], ["Cu", "2f", 0.5, 0, 0.5], ["Cu", "2g", 0, 0, 0.2523], ["Nb", "1a", 0, 0, 0], ["V", "1c", 0, 0, 0.5], ["Se", "4n", 0.2414, 0.2414, 0.38], ["Se", "4n", 0.2509, 0.2509, 0.8738]], "relaxed_in": "r²SCAN", "starting_structure": "a calculated one from the Materials Project"}, "values": {"band_gap_eV": 1.72, "gap_type": null, "least_direct_gap_eV": null, "numerical_error_eV": 0.25, "quasiparticle_weight_at_valence_top": 0.71, "quasiparticle_weight_at_conduction_bottom": 0.68, "gap_between_the_same_states_in_r²SCAN_eV": 1.06, "gap_between_the_same_states_with_bare_exchange_eV": 10.7, "band_gap_with_spin_orbit_eV": 1.71}, "ground_state": {"method": "r²SCAN", "program": "dft", "energy_above_hull_meV_per_atom": 0, "band_gap_eV": 1.06, "magnetic_order": "none"}, "notes_on_the_results": {"notes": ["On 32 k-points, with the screening and the empty bands cut off at 100 eV, G₀W₀'s gap is an unconverged 1.90 eV between the final edge states. Extrapolating the mesh, from 18 and 32 points, changes that by 0.00 eV. The DFT code's own correction for the incomplete basis, taken from two further runs on that finer mesh, one without it and one with it and with the program's own choice of bands and screening cutoff, changes it by −0.18 eV. The numerical error is about ±0.25 eV, mostly from the basis. The basis's share of that error isn't measured for this crystal, but is taken as 40% of the correction, and at least 0.25 eV.", "The compact d levels of Cu and V converge very slowly with the basis in GW, so where they form a band edge, the gap rests on the DFT code's correction for that basis, and may be off by a few tenths of an eV. Its accuracy isn't established for V, where the error may be larger.", "Spin–orbit coupling changes r²SCAN's gap by under 0.02 eV.", "As is usual, this G₀W₀ takes only the self-energy's diagonal, and linearises the quasiparticle equation. The weights Z are from the runs without the basis correction.", "The DFT code gives the quasiparticle levels and their correction for the basis, and our own scripts extrapolate them in k-points and interpolate them onto a denser mesh of k-points."]}, "run_times": {"this_property": ["G₀W₀@r²SCAN quasiparticle energies with their ground state, 2 runs (16 atoms, 941 bands, 100 eV screening cutoff): 74 s (18 k-points) and 1.9 min (32 k-points) on 16 vCPUs (Intel Xeon).", "r²SCAN single point with band energies (16 atoms, 32 k-points, bands at 8 k-points): 24 s on 4 vCPUs (Intel Xeon).", "G₀W₀@r²SCAN quasiparticle energies without the basis correction, with their ground state (16 atoms, 32 k-points, 941 bands, 100 eV screening cutoff): 6.1 min on 4 vCPUs (Intel Xeon).", "G₀W₀@r²SCAN quasiparticle energies with the basis correction, with their ground state (16 atoms, 32 k-points, 627 bands, 100 eV screening cutoff): 3.1 min on 4 vCPUs (Intel Xeon).", "r²SCAN+SOC single point with band energies (16 atoms, 32 k-points, with a search for the band edges over many further k-points): 31 s on 16 vCPUs (Intel Xeon).", "Together these used 96 vCPU-minutes."]}}